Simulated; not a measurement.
{"formula": "Y3Ag3Ga8", "space_group": "Immm", "property": "vacancy", "of": {"defect": "Ag vacancy", "site": ["Ag", "4h", 0, 0.1977, 0.5], "charge": 0}, "method": {"name": "r²SCAN supercell, relaxed in a fixed cell", "program": "dft", "known_error": "In 25 pure metals the vacancy's energy was 0.3 eV from the measured one on average and up to 1.1 eV off; no alloy or metallic compound was checked, and of magnetic compounds only two oxides, whose O vacancies were 0.3 and 0.9 eV too high."}, "notes": ["It is in a supercell of 56 atoms that repeats every 10.3 Å.", "An element's sites are numbered in the order in which the structure lists them."], "caution": "Some of these results are doubtful; see the notes after them.", "structure": {"cell": {"a": 4.278, "b": 9.511, "c": 12.927}, "sites": [["Y", "2a", 0, 0, 0], ["Y", "4i", 0, 0, 0.3011], ["Ag", "2d", 0.5, 0, 0.5], ["Ag", "4h", 0, 0.1977, 0.5], ["Ga", "8l", 0, 0.2808, 0.143], ["Ga", "8l", 0, 0.3692, 0.3407]], "relaxed_in": "r²SCAN", "starting_structure": "a calculated one from the Materials Project"}, "values": {"formation_energy_with_its_atom_put_in_its_element_eV": 0.37, "the_same_with_no_atom_moved_eV": 0.62, "element_as": "fcc Ag (space group Fm-3m)", "change_of_net_moment_muB": 0.0}, "ground_state": {"method": "r²SCAN", "program": "dft", "energy_above_hull_meV_per_atom": 1, "magnetic_order": "none"}, "notes_on_the_results": {"notes": ["Of the sites that DFT relaxed, the cheapest is Ag2.", "Relaxing moves the nearest atoms: 6 Ga by 0.04 to 0.34 Å inwards; 2 Ag by 0.01 Å inwards. The only distance that shortens by 0.4 Å or more, to under 3.6 Å, is Ga–Ga, from 4.12 to 3.44 Å.", "A learned potential (PET-OMat) gave DFT its first guesses, and found no other low minimum by pushing the atoms around this vacancy. From the undistorted crystal, DFT reached the same energy. Also relaxed: Ag1, 0.57 eV higher (its largest move is Ag's 0.18 Å). That comparison is only on the relaxation's coarser k-points.", "The crystal lies above a mixture that has elemental Ag, so Ag's chemical potential in it may be above the element's, which would raise the energy by as much."]}, "run_times": {"this_property": ["The learned potential PET-OMat, relaxations of a supercell with a vacancy (55 atoms, 2 defect positions): 43 s on 16 vCPUs (Intel Xeon).", "r²SCAN relaxation in a fixed cell, 5 runs (18 k-points): from 59 s to 1.9 min (both of those: 55 atoms, 4 steps) on 16 vCPUs (Intel Xeon), summing to 7.1 min.", "r²SCAN single point, 12 runs: from 31 s (55 atoms, 18 k-points) to 4.1 min (55 atoms, 144 k-points) on 16 vCPUs, summing to 17 min.", "r²SCAN single point (14 atoms, 72 k-points): 30 s on 4 vCPUs (Intel Xeon).", "Together these used 6.7 vCPU-hours.", "Its runs, timed or not, include those on the perfect crystal, but not any shared ones behind its element's energy."]}}